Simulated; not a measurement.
{"formula": "La8FePd2", "space_group": "C2/m", "property": "altermagnetism and spin splitting", "method": {"name": "r²SCAN", "program": "dft", "known_error": "Its classing of a given order agreed with a second analysis for all 137 antiferromagnets in our tests, so it is as sure as the calculated order and structure."}, "notes": ["The remaining notes are on the crystal's structure and ground state.", "r²SCAN puts the magnetic metals Cr, Fe and Co too low in energy beside many of their compounds, so one that has been made can seem unstable, most of all where that element is among its competing phases.", "r²SCAN can give a metal moments that are too large, or that the real one lacks, and can choose the wrong order."], "structure": {"cell": {"a": 13.152, "b": 7.307, "c": 7.52, "beta": 93.69}, "sites": [["La", "4i", 0.2117, 0, 0.9064], ["La", "4i", 0.3004, 0, 0.4104], ["La", "8j", 0.035, 0.252, 0.2406], ["Fe", "2a", 0, 0, 0], ["Pd", "4i", 0.1099, 0, 0.5555]], "relaxed_in": "r²SCAN", "starting_structure": "a calculated one from the Alexandria database"}, "values": {"is_altermagnet": false, "largest_spin_moment_within_a_sphere_μB": 0.34}, "ground_state": {"method": "r²SCAN", "program": "dft", "energy_above_hull_meV_per_atom": 137, "magnetic_order": "antiferromagnetic"}, "notes_on_the_results": {"notes": ["In the calculated order, spins are parallel out to 7.31 Å, and opposed in 2/3 of the Fe–Fe pairs at 7.52 Å and in all at 10.33 Å. The real crystal's pattern can be another.", "It isn't an altermagnet, since a translation takes one spin's atoms to the other's, which makes the two spins' bands the same at every k-point. None of the orders that were searched is one."]}}